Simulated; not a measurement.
{"formula": "Co5Ni", "space_group": "Amm2", "property": "magnetic moments under pressure", "method": {"name": "r²SCAN, from cells of slightly less and more volume with the shape and atoms relaxed, at 0 K", "program": "dft", "known_error": "In our tests of r²SCAN on three strongly magnetic metals, the net moment's fall with pressure was within 12% of the measured one in two of them, but three times too small in YFe₂, and in 29 crystals whose d ln m/d ln V was 1 or more, another meta-GGA found no magnetic order in half, and typically differed by a factor of two in the rest."}, "notes": ["The remaining notes are on the crystal's structure and ground state.", "r²SCAN puts the magnetic metals Cr, Fe and Co too low in energy beside many of their compounds, so one that has been made can seem unstable, most of all where that element is among its competing phases.", "r²SCAN can give a metal moments that are too large, or that the real one lacks, and can choose the wrong order."], "structure": {"cell": {"a": 3.997, "b": 2.463, "c": 12.93}, "sites": [["Co", "2a", 0, 0, 0], ["Co", "2a", 0, 0, 0.3326], ["Co", "2a", 0, 0, 0.6658], ["Co", "2b", 0.5, 0, 0.1098], ["Co", "2b", 0.5, 0, 0.4421], ["Ni", "2b", 0.5, 0, 0.7767]], "relaxed_in": "r²SCAN", "starting_structure": "a calculated one from the Alexandria database"}, "values": {"log_moment_slope_with_log_volume": 0.59, "hydrostatic_bulk_modulus_GPa": 224}, "ground_state": {"method": "r²SCAN", "program": "dft", "energy_above_hull_meV_per_atom": 25, "magnetic_order": "ferromagnetic"}, "notes_on_the_results": {"notes": ["With 2% less and more volume (steps of 0.02 in ln V), and the shape and atoms relaxed, in the same magnetic order, the pressure changes by +4.69 and −4.25 GPa, which is a bulk modulus of 224 GPa. Each 1% of volume changes a by 0.33%, b by 0.33% and c by 0.34%.", "The integral of the spin density's size, which is 1.89 μB per atom, changes by −1.16% when squeezed and by +1.18% when stretched, so d ln m/d ln V is 0.59. The net moment changes by −0.098 and +0.104 μB per formula unit."]}, "run_times": {"this_property": ["r²SCAN relaxation in a fixed cell, 8 runs (6 atoms, 1,440 k-points, spin-polarised): from 28 s (1 step) to 49 s (3 steps) on 16 vCPUs (AMD EPYC), summing to 5.0 min."]}}